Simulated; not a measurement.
{"material": "amorphous SiO₂/largely crystalline HfO₂ with an oxide layer of 75% Na and 25% In", "family": "dipole layers between amorphous silica and largely crystalline hafnia", "design": {"dopant": "In", "codopant": "Na", "share": 75}, "added_cations_1e14_per_cm2": {"In": 1.81, "Na": 5.44}, "method": "Learned potentials made this structure. NEP89 quenched the two films, and PET-MAD relaxed them, and then, with every mass set to 25 u, melted the middle of the stack at 5000 K, held it at 3200 K for 4.5 ps, cooled it to 1400 K in 9 ps and then to 100 K, and relaxed it. r²SCAN at 500 eV (PAW, Γ point, dipole correction) then relaxed it for up to 12 steps, towards 0.12 eV/Å. Atoms tagged 0 stayed where the potentials put them, and those tagged 2 moved as one body. The undoped stacks' and crystalline oxides' values were calculated beforehand in the DFT code, with the same PAW files. A threshold shift is the vacuum step of a blank, which is the same stack with a layer of HfO₂, less this stack's.", "check_against_measurements": "This method missed its check: for six elements, differences between mean shifts were 0.32 V off, where 0.25 was allowed and predicting no change gives 0.44. That supports a large change's direction, and not its size. The other quantities are unchecked. No measured shift was compared for In. No measured shift was compared for Na.", "limits": "There is no silicon channel, gate metal or fixed charge, and the layer was put at the interface by hand. The potentials have no explicit long-range electrostatics. PET-MAD's energies favour large dipoles more than r²SCAN's do, so it probably exaggerates differences between layers. The slab's free faces can set its gap. The melt's height is fixed by an assumed volume for each oxide, which the added thickness mostly repeats.", "note": "This is one small glass. Its step scatters from glass to glass by 0.6 to 1.2 V, depending on the layer, so only the mean of many is a prediction. A state's shares are as the DFT code divides it among the atoms, and another division would give other shares.", "zero_of_the_shifts": "The blank only adds HfO₂ to HfO₂, which should shift nothing, yet its vacuum step lies 0.26 ± 0.05 V from that of the stack with no layer, for an unknown cause. So the zero of these shifts is unsure by about that much, and those from the blank were mostly more negative than the measured ones.", "threshold_shift_of_all_cells_V": {"mean": -1.382, "standard_error": 0.087, "cells": 126, "mean_from_the_stack_with_no_layer": -1.115}, "r2SCAN": {"vacuum_step_hafnia_less_silica_eV": -1.007, "slab_gap_eV": 3.478, "highest_filled_state_shares": {"O": 0.9, "Si": 0.0, "Hf": 0.01, "Na": 0.08, "In": 0.02}, "lowest_empty_state_shares": {"O": 0.56, "Si": 0.06, "Hf": 0.2, "Na": 0.1, "In": 0.07}, "threshold_shift_V": -0.585, "largest_force_left_eV_per_angstrom": 0.635, "dopants": {"In": {"effective_coordination_number": 5.04, "oxygen_bond_angstrom": 2.131, "share_of_its_oxygens_on_Si": 0.27, "share_of_its_oxygens_on_Hf": 0.73}, "Na": {"effective_coordination_number": 4.22, "oxygen_bond_angstrom": 2.392, "share_of_its_oxygens_on_Si": 0.55, "share_of_its_oxygens_on_Hf": 0.5}}, "Si_O_Si_bridges": 47, "oxygens_on_one_Si": 4, "O_O_bonds": 0}, "structure_from_the_learned_potentials": {"cell_angstrom": [10.5, 10.5, 28.0], "elements": "O O O Si O Si O Si O O O Si Si O Si O Si O O Si O O O Si Si O O O Si Si O Si O Si O Si O Si O Si O O Si O Si O O O O Si O O O O O O O O O O Si O Si O Si O O O O O Si O O O O O Hf O Hf Hf Hf Hf O O O O Hf O O Hf O O Hf O O Hf O O Hf O O O Hf O O O O Hf O Hf Hf O O O Hf O Hf O Hf O Hf O O Hf O O O O O O O O O O Hf Hf O Hf O Hf O O Hf O Na Na O In O Na In O Na O O O Na Na", "tags": "00010110010111000001011011011100011010101001101101001010110000110101000111112111221121212222221222112111212122122211121211122221211211212212211211111111111111", "positions_angstrom": [[5.747, 2.725, 7.597], [1.735, 3.892, 5.628], [0.318, 4.396, 7.774], [6.186, 3.071, 9.128], [6.294, 5.914, 7.457], [4.461, 3.28, 11.515], [0.869, 3.826, 10.222], [0.259, 4.372, 6.147], [9.318, 0.576, 5.366], [8.33, 5.162, 12.448], [5.131, 6.697, 5.361], [9.72, 8.773, 11.014], [0.332, 5.085, 9.289], [0.597, 1.917, 12.107], [8.843, 1.992, 6.026], [10.344, 5.91, 5.744], [7.461, 5.685, 8.559], [9.013, 8.357, 6.006], [1.593, 8.544, 7.73], [6.839, 8.834, 10.944], [6.5, 4.325, 5.406], [5.657, 8.813, 9.811], [10.028, 9.979, 12.08], [5.953, 2.95, 6.008], [1.614, 7.948, 9.223], [4.928, 1.728, 11.666], [3.918, 0.04, 8.593], [9.49, 5.466, 10.12], [9.485, 4.734, 13.585], [4.281, 8.94, 8.967], [9.634, 3.344, 5.536], [9.035, 6.769, 6.208], [1.346, 0.962, 8.399], [1.225, 3.407, 11.75], [3.741, 5.444, 16.93], [6.416, 5.857, 5.827], [0.462, 8.727, 10.018], [2.049, 9.017, 6.248], [6.836, 1.924, 10.091], [10.226, 0.905, 8.429], [7.234, 6.365, 9.998], [4.352, 7.884, 7.7], [3.193, 3.701, 6.356], [1.364, 6.345, 9.251], [8.305, 6.387, 11.288], [0.735, 9.336, 5.39], [3.047, 8.358, 9.878], [5.216, 4.258, 12.538], [9.304, 1.963, 7.595], [6.624, 1.322, 11.712], [8.743, 6.346, 7.781], [9.842, 10.011, 7.703], [9.635, 5.807, 14.789], [4.4, 3.028, 5.443], [8.318, 9.053, 10.232], [3.531, 5.275, 6.837], [4.915, 3.695, 9.954], [2.832, 3.383, 11.836], [7.236, 1.981, 5.691], [2.794, 10.474, 6.355], [9.833, 9.723, 6.103], [7.792, 6.409, 5.253], [9.838, 1.011, 11.576], [8.426, 1.642, 11.927], [3.943, 6.858, 6.463], [9.852, 1.074, 9.96], [7.516, 4.09, 8.876], [9.588, 7.362, 11.787], [2.828, 7.73, 5.65], [3.059, 2.506, 7.478], [2.815, 0.906, 7.708], [6.551, 10.179, 11.806], [2.132, 2.676, 19.035], [5.88, 5.754, 18.334], [7.313, 0.51, 17.116], [3.716, 0.131, 17.469], [0.44, 5.792, 22.317], [2.251, 8.965, 14.899], [9.403, 4.509, 16.537], [0.234, 1.758, 18.615], [2.191, 8.456, 21.212], [7.439, 5.793, 22.317], [2.151, 8.156, 18.876], [8.828, 3.509, 14.477], [7.441, 7.045, 20.733], [5.743, 0.526, 18.925], [9.189, 8.456, 21.215], [5.668, 8.222, 19.103], [7.438, 4.321, 20.929], [5.687, 3.205, 21.219], [0.439, 9.571, 20.929], [9.188, 4.645, 22.744], [7.441, 0.54, 22.323], [7.437, 1.794, 20.741], [9.221, 8.201, 19.104], [0.44, 0.539, 22.323], [5.694, 9.893, 22.744], [2.19, 4.643, 22.747], [2.201, 4.264, 17.566], [4.183, 8.088, 17.023], [7.442, 9.574, 20.926], [6.243, 5.258, 15.391], [7.452, 7.019, 18.626], [5.694, 3.051, 18.99], [5.684, 1.837, 22.695], [0.612, 0.286, 17.278], [2.188, 7.085, 22.685], [0.429, 6.928, 18.486], [5.689, 7.088, 22.687], [3.938, 5.792, 22.315], [5.628, 4.153, 16.953], [3.936, 4.319, 20.927], [9.187, 9.891, 22.747], [9.191, 1.835, 22.695], [5.579, 9.582, 17.446], [0.125, 8.212, 16.949], [7.08, 0.749, 15.112], [2.187, 1.833, 22.698], [9.182, 9.659, 17.268], [5.687, 4.647, 22.741], [4.095, 1.691, 18.634], [8.931, 10.314, 15.312], [6.032, 2.454, 15.694], [2.187, 3.202, 21.222], [0.439, 7.044, 20.732], [3.94, 7.045, 20.732], [2.192, 9.89, 22.742], [8.993, 5.85, 18.014], [9.192, 7.086, 22.689], [9.227, 2.997, 19.164], [5.774, 9.829, 15.32], [0.439, 1.792, 20.74], [0.344, 3.061, 16.95], [3.83, 2.999, 17.121], [9.187, 3.204, 21.221], [3.991, 6.801, 18.531], [3.936, 1.794, 20.74], [5.692, 8.456, 21.213], [7.428, 8.358, 17.119], [3.942, 0.54, 22.322], [3.944, 9.572, 20.928], [0.751, 5.547, 16.936], [7.468, 1.898, 18.614], [0.439, 4.319, 20.93], [3.92, 10.189, 13.978], [3.416, 6.942, 15.201], [0.415, 4.371, 12.826], [6.536, 3.737, 14.01], [7.113, 7.583, 11.985], [6.998, 7.396, 14.792], [2.158, 9.292, 16.905], [7.71, 3.531, 17.244], [0.161, 8.057, 14.567], [2.229, 5.59, 19.02], [6.621, 1.702, 13.356], [9.102, 0.516, 18.794], [0.254, 1.23, 15.132], [8.85, 3.244, 10.338]]}, "structure_after_r2SCAN": {"cell_angstrom": [10.5, 10.5, 28.0], "elements": "O O O Si O Si O Si O O O Si Si O Si O Si O O Si O O O Si Si O O O Si Si O Si O Si O Si O Si O Si O O Si O Si O O O O Si O O O O O O O O O O Si O Si O Si O O O O O Si O O O O O Hf O Hf Hf Hf Hf O O O O Hf O O Hf O O Hf O O Hf O O Hf O O O Hf O O O O Hf O Hf Hf O O O Hf O Hf O Hf O Hf O O Hf O O O O O O O O O O Hf Hf O Hf O Hf O O Hf O Na Na O In O Na In O Na O O O Na Na", "tags": "00010110010111000001011011011100011010101001101101001010110000110101000111112111221121212222221222112111212122122211121211122221211211212212211211111111111111", "positions_angstrom": [[5.747, 2.725, 7.597], [1.735, 3.892, 5.628], [0.318, 4.396, 7.774], [6.196, 3.104, 9.09], [6.294, 5.914, 7.457], [4.352, 3.425, 11.362], [0.737, 3.789, 10.1], [0.259, 4.372, 6.147], [9.318, 0.576, 5.366], [8.32, 5.283, 12.4], [5.131, 6.697, 5.361], [9.74, 8.844, 10.955], [0.273, 5.113, 9.255], [0.524, 2.065, 12.114], [8.843, 1.992, 6.026], [10.344, 5.91, 5.744], [7.461, 5.685, 8.559], [9.013, 8.357, 6.006], [1.593, 8.544, 7.73], [6.812, 9.028, 10.942], [6.5, 4.325, 5.406], [5.676, 8.891, 9.774], [10.269, 9.964, 12.024], [5.953, 2.95, 6.008], [1.618, 7.933, 9.212], [4.846, 1.878, 11.593], [3.918, 0.04, 8.593], [9.438, 5.529, 10.079], [9.645, 4.904, 13.458], [4.278, 8.947, 8.964], [9.634, 3.344, 5.536], [9.035, 6.769, 6.208], [1.346, 0.962, 8.399], [1.17, 3.494, 11.618], [4.312, 6.65, 16.474], [6.416, 5.857, 5.827], [0.426, 8.728, 9.912], [2.049, 9.017, 6.248], [6.872, 1.973, 10.052], [10.226, 0.905, 8.429], [7.182, 6.395, 9.978], [4.352, 7.884, 7.7], [3.193, 3.701, 6.356], [1.355, 6.336, 9.246], [8.282, 6.506, 11.224], [0.735, 9.336, 5.39], [3.049, 8.342, 9.868], [4.806, 4.638, 12.276], [9.304, 1.963, 7.595], [6.537, 1.517, 11.639], [8.743, 6.346, 7.781], [9.842, 10.011, 7.703], [9.796, 6.028, 14.581], [4.4, 3.028, 5.443], [8.314, 9.273, 10.284], [3.531, 5.275, 6.837], [4.914, 3.749, 9.831], [2.746, 3.351, 11.616], [7.236, 1.981, 5.691], [2.794, 10.474, 6.355], [9.833, 9.723, 6.103], [7.792, 6.409, 5.253], [9.897, 0.996, 11.611], [8.431, 1.352, 12.099], [3.943, 6.858, 6.463], [9.85, 1.111, 9.98], [7.516, 4.09, 8.876], [9.561, 7.441, 11.703], [2.828, 7.73, 5.65], [3.059, 2.506, 7.478], [2.815, 0.906, 7.708], [6.373, 10.361, 11.786], [2.787, 3.869, 18.552], [6.511, 6.955, 17.759], [8.072, 1.697, 16.512], [4.343, 1.296, 16.948], [1.074, 7.022, 21.788], [2.862, 10.017, 14.44], [10.026, 5.492, 16.551], [0.911, 2.864, 18.119], [2.824, 9.687, 20.683], [8.072, 7.023, 21.788], [2.815, 9.369, 18.376], [9.311, 3.478, 14.114], [8.074, 8.276, 20.204], [6.425, 1.735, 18.303], [9.823, 9.686, 20.686], [6.306, 9.434, 18.583], [8.071, 5.552, 20.4], [6.32, 4.436, 20.69], [1.072, 10.802, 20.4], [9.821, 5.875, 22.215], [8.074, 1.771, 21.794], [8.071, 3.025, 20.212], [9.832, 9.447, 18.59], [1.073, 1.77, 21.794], [6.327, 11.124, 22.215], [2.823, 5.873, 22.218], [2.812, 5.457, 17.104], [4.859, 9.259, 16.484], [8.075, 10.804, 20.397], [6.424, 6.324, 14.724], [8.049, 8.209, 18.139], [6.277, 4.23, 18.502], [6.318, 3.068, 22.166], [1.252, 1.376, 16.833], [2.821, 8.316, 22.156], [1.051, 8.109, 18.017], [6.322, 8.318, 22.158], [4.571, 7.023, 21.786], [6.168, 5.324, 16.431], [4.569, 5.55, 20.398], [9.821, 11.122, 22.218], [9.824, 3.066, 22.166], [6.242, 10.77, 16.818], [0.758, 9.323, 16.467], [7.92, 1.882, 14.485], [2.82, 3.063, 22.169], [9.81, 10.792, 16.804], [6.32, 5.877, 22.212], [4.718, 2.868, 18.105], [9.649, 11.195, 14.803], [6.627, 3.529, 15.238], [2.82, 4.433, 20.693], [1.072, 8.275, 20.203], [4.573, 8.276, 20.202], [2.825, 11.121, 22.213], [9.649, 7.006, 17.808], [9.825, 8.316, 22.16], [9.924, 4.261, 18.516], [6.504, 10.95, 14.801], [1.072, 3.023, 20.211], [1.08, 4.125, 16.486], [4.426, 4.178, 16.603], [9.821, 4.435, 20.692], [4.62, 8.016, 18.02], [4.57, 3.024, 20.211], [6.325, 9.687, 20.684], [8.063, 9.483, 16.595], [4.575, 1.77, 21.793], [4.577, 10.803, 20.399], [1.291, 6.674, 16.53], [8.056, 3.042, 18.058], [1.073, 5.55, 20.401], [4.506, 11.24, 13.663], [4.181, 8.056, 14.649], [0.528, 4.65, 12.581], [6.406, 4.648, 13.502], [7.107, 7.742, 11.922], [7.375, 8.5, 14.394], [2.802, 10.421, 16.41], [8.176, 4.746, 16.802], [0.732, 9.405, 14.144], [2.842, 6.798, 18.555], [6.724, 2.619, 12.839], [9.716, 1.743, 18.311], [0.816, 2.308, 14.691], [8.776, 3.317, 10.551]]}, "run_times": ["melt and quench of 2 cells with the learned potential PET-MAD, 64 runs (158 atoms): 2,750 to 7,012 s each on 4 vCPUs (AMD EPYC, Intel Xeon).", "r²SCAN relaxation, 126 runs (158 atoms): 117 to 786 s each on 16 vCPUs (AMD EPYC, Intel Xeon).", "HSE06 single point, 4 runs (158 atoms): 365 to 646 s each on 16 vCPUs (AMD EPYC)."]}